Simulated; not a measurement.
{"formula": "Ba2Pd6AgSb", "space_group": "C2/m", "property": "orbital make-up of the electronic states", "method": {"name": "r²SCAN, with Löwdin's projections of the states", "program": "our DFT code", "known_error": "In our tests on 61 crystals, our DFT code and VASP agreed within 0.05 eV on a centre and 1 point on a share nine times in ten, but another choice of orbitals often changes a share by 10 to 60% of itself, and typically moves a centre by 0.1 eV, or by 0.3 for an early metal's d and 0.7 for a metal's p."}, "notes": ["Our DFT code projects the states on free atoms' orbitals, made orthogonal by Löwdin's method, and our own script averages over energy, so counts and shares are approximate.", "A shell's centre is the mean energy of the middle 80% of its filled states, over all its element's atoms, and its marks are the means around their 10% and 90% points. Its count includes its share of the bonds, so a formally empty shell has one too.", "Energies are from the Fermi level, and states are counted down to −12 eV, or −17 for Ba 5p, Sb 5s and Sb 5p. A shell may have gaps between its marks, so its centre is a mean and needn't be a level. Weight in a distant band can pull a mark far out, and the centre too.", "Densities of states are of both spins, and are converged to about 5%, except beside narrow peaks and in dips. Those at the Fermi level are averaged over about 0.1 eV, so beside a steep edge they take in its tail.", "The rest of the states lies in shells that aren't named, such as most elements' outer s, or in no orbital, as between the atoms. Most metals' empty p shells aren't projected on, so their neighbours' counts and shares take in part of that weight.", "The empty d shell of Ba is projected on for the shares, and not for the counts.", "The d shell of Ba is wide enough to take in part of the neighbours' states, so its weight at the Fermi level can be too high.", "These states are calculated without spin–orbit coupling, which would split Ba 5p and Sb 5p."], "values": {"filled_shells": {"Ba 5p": {"electrons_per_atom": 6.0, "centre_eV": -13.48, "lower_mark_eV": -13.6, "upper_mark_eV": -13.3}, "Pd 4d": {"electrons_per_atom": 9.5, "centre_eV": -2.52, "lower_mark_eV": -4.2, "upper_mark_eV": -1.2}, "Ag 4d": {"electrons_per_atom": 9.8, "centre_eV": -4.56, "lower_mark_eV": -5.3, "upper_mark_eV": -2.8}, "Sb 5s": {"electrons_per_atom": 1.6, "centre_eV": -10.15, "lower_mark_eV": -10.5, "upper_mark_eV": -4.7}, "Sb 5p": {"electrons_per_atom": 3.5, "centre_eV": -3.67, "lower_mark_eV": -5.8, "upper_mark_eV": -0.6}}, "states_at_the_fermi_level_per_eV_per_atom": 0.36, "mean_states_per_eV_per_atom_in_ranges_from_the_fermi_level": {"−1.5 to 0 eV": 0.82, "−0.3 to 0 eV": 0.38, "0 to 0.3 eV": 0.39, "0 to 1.5 eV": 0.36}, "shares_at_the_fermi_level_percent": {"Pd 4d": 39, "Sb 5p": 19, "Ba 5d": 10, "Ag 4d": 1, "Sb 5s": 1, "the rest": 29}, "states_at_the_fermi_level_per_eV_per_atom_of_its_element": {"Ba 5d": 0.19, "Pd 4d": 0.23, "Ag 4d": 0.053, "Sb 5s": 0.04, "Sb 5p": 0.68}}, "structure": {"cell": {"a": 12.656, "b": 5.62, "c": 8.962, "beta": 132.97}, "sites": [["Ba", "4i", 0.2642, 0, 0.805], ["Pd", "4i", 0.2481, 0, 0.4043], ["Pd", "8j", 0.0153, 0.2403, 0.2775], ["Ag", "2a", 0, 0, 0], ["Sb", "2d", 0, 0.5, 0.5]], "relaxed_in": "r²SCAN", "starting_structure": "a calculated one from the Alexandria database"}, "ground_state": {"method": "r²SCAN", "program": "our DFT code", "energy_above_hull_meV_per_atom": 72, "magnetic_order": "none"}, "notes_on_the_results": {"notes": ["Within 1.5 eV of the Fermi level the density of states, per eV and atom and averaged over about 0.1 eV, is highest (2.30) at the lower end of that range. Within 1.5 eV of the Fermi level it is lowest (0.25) at +1.05 eV."]}, "run_times": {"this_property": ["Our DFT code, r²SCAN single point with density of states, 2 runs (10 atoms, 8×8×8 k-mesh, 14×14×14 k-mesh for the density of states): 97 s to 2.5 min each on 16 vCPUs.", "Of these, the runs added for the analysis of the shells (methods run: r²SCAN) used 26 vCPU-minutes.", "Of these, the runs added for the analysis of the Fermi level (methods run: r²SCAN) used 40 vCPU-minutes.", "A calculation may also rest on runs that weren't added for it."]}}